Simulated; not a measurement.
{"formula": "CsNaZnS2", "space_group": "C2/c", "property": "spin–orbit splittings at the band edges", "method": {"name": "r²SCAN with spin–orbit coupling", "program": "dft", "known_error": "In our tests on 11 semiconductors with no atom heavier than tellurium, r²SCAN's split-off energies were typically 5% under the measured ones (in Carrier and Wei, arXiv:cond-mat/0403409), while its gaps are usually too narrow, and its spin splittings have had only one test against measurement (Sakano et al., arXiv:1205.3005)."}, "notes": ["The bands, and so the gap, were made self-consistent with spin–orbit coupling, with no atom moved.", "The crystal has an inversion, which with time reversal keeps every level twofold, so no band's spins are split.", "The remaining notes are on the crystal's structure and ground state.", "The gap in r²SCAN+rVV10 is typically 20 to 30% too narrow, by our tests."], "structure": {"cell": {"a": 7.601, "b": 12.242, "c": 6.324, "beta": 118.91}, "sites": [["Cs", "4e", 0, 0.1212, 0.25], ["Na", "4e", 0, 0.7569, 0.25], ["Zn", "4e", 0, 0.4969, 0.25], ["S", "8f", 0.1791, 0.3935, 0.1047]], "relaxed_in": "r²SCAN+rVV10", "starting_structure": "a calculated one, made by putting other elements into a structure from the Materials Project or the Crystallography Open Database and relaxing it with the learned potential PET-OMat"}, "values": {"r²SCAN_gap_without_the_coupling_eV": 3.19, "r²SCAN_gap_with_the_coupling_eV": 3.18, "valence_top_at": "Γ", "conduction_bottom_at": "Γ", "valence_spin_splitting_meV": 0, "valence_spin_splitting_coefficient_α_eV_Å": 0, "conduction_spin_splitting_meV": 0, "conduction_spin_splitting_coefficient_α_eV_Å": 0}, "ground_state": {"method": "r²SCAN+rVV10", "program": "dft", "energy_above_hull_meV_per_atom": 0, "magnetic_order": "none"}, "notes_on_the_results": {"notes": ["Without the coupling, neither edge is a threefold level that lies clear of the other bands, so no split-off energy is given."]}, "run_times": {"this_property": ["r²SCAN single point, 2 runs (10 atoms): 9 s (36 k-points) and 20 s (150 k-points) on 4 vCPUs (Intel Xeon).", "r²SCAN single point with band energies (10 atoms, 36 k-points, bands at 97 k-points): 5 s on 16 vCPUs (Intel Xeon).", "r²SCAN single point with band energies (10 atoms, 36 k-points, bands at 5 k-points): 9 s on 4 vCPUs (Intel Xeon).", "r²SCAN+SOC single point with band energies (10 atoms, 36 k-points, with a search for the band edges over many further k-points): 10 s on 16 vCPUs (Intel Xeon).", "Together these used 6.5 vCPU-minutes."]}}